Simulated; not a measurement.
{"formula": "Cs2CdGe3S8", "space_group": "P2_12_12_1", "property": "the gap in a hybrid whose share of exact exchange follows the crystal's screening", "method": {"name": "a dielectric-dependent hybrid, starting from the crystal as relaxed in r²SCAN+rVV10", "program": "dft", "run_in": "DD-r²SCANH with r²SCAN's spin–orbit coupling", "in_general": "DD-r²SCANH is r²SCAN with a share 1/ε∞ of exact exchange at every range. Elements beyond Ni bring spin–orbit coupling, except beside some lanthanides. Zero-point motion, narrowing wide gaps by up to 1 eV, is omitted. Allowing for both, over 39 solids (Riemelmoser et al., 2026, Nat. Commun. 17, 8323) its mean error was 0.1 eV for gaps under 4.5 eV and 0.4 above. HSE06 rivals it only below 2 eV. The DFT code gives the permittivity and the levels, and our own scripts find the band edges among them.", "caveats": ["This hybrid has no fitted number, but its authors chose r²SCAN as its base by agreement with measured band gaps, and this crystal may have been among those compared."]}, "caution": "Some of these results are doubtful; see the notes after them.", "values": {"band_gap_by_DD-r²SCANH_in_eV": 4.22, "excess_of_the_least_direct_gap_over_the_band_gap_by_DD-r²SCANH_in_eV": null, "electronic_permittivity_by_r²SCAN": 4.3}, "structure": {"cell": {"a": 7.422, "b": 12.317, "c": 17.122}, "sites": [["Cs", "4a", 0.2314, 0.1901, 0.3485], ["Cs", "4a", 0.2466, 0.1273, 0.9469], ["Cd", "4a", 0.026, 1, 0.6527], ["Ge", "4a", 0.0258, 0.5291, 0.3455], ["Ge", "4a", 0.2339, 0.5503, 0.6762], ["Ge", "4a", 0.2398, 0.5582, 0.017], ["S", "4a", 0.0025, 0.1216, 0.7713], ["S", "4a", 0.0056, 0.4186, 0.2383], ["S", "4a", 0.0088, 0.1201, 0.5319], ["S", "4a", 0.0095, 0.4094, 0.4477], ["S", "4a", 0.2137, 0.1309, 0.1506], ["S", "4a", 0.2153, 0.3744, 0.6377], ["S", "4a", 0.2317, 0.382, 0.0539], ["S", "4a", 0.2369, 0.3696, 0.8428]], "relaxed_in": "r²SCAN+rVV10", "starting_structure": "a measured one from the Crystallography Open Database"}, "notes_on_the_results": {"notes": ["The DFT code calculated the crystal as relaxed in r²SCAN+rVV10, with no atom moved, in the dielectric-dependent hybrid DD-r²SCANH, which here is r²SCAN with 23.3% exact exchange at every range.", "That share is the inverse of the electronic permittivity, which by perturbation theory in r²SCAN is 4.30, the mean of the principal values 3.80, 4.30 and 4.80.", "Band gap in DD-r²SCANH, with r²SCAN's change from spin–orbit coupling: 4.22 eV. Without the coupling the band gap is 4.22 eV, direct, at a point near k = (0, 0.22, 0). Here k is in the reciprocal axes of the conventional cell.", "The hybrid's own run with the coupling didn't finish, so the change that the coupling makes is r²SCAN's. Where that change is large, the gap may be up to 0.2 eV too wide. Whether it is direct with the coupling isn't known."], "on_the_method": {"caveats": ["The hybrid's own run with the coupling didn't finish, so the change that the coupling makes is r²SCAN's. Where that change is large, the gap may be up to 0.2 eV too wide."]}}, "run_times": {"this_calculation": ["r²SCAN DFPT permittivity and Born charges with their ground state (56 atoms, 12 k-points, further k-points of its own for the field's response): 4.0 min on 16 vCPUs (AMD EPYC).", "r²SCAN-based global hybrid single point with band energies (56 atoms, 4 k-points, bands at 8 k-points): 55 min on 32 vCPUs (AMD EPYC).", "r²SCAN+SOC single point with band energies (56 atoms, 4 k-points, with a search for the band edges over many further k-points): 2.0 min on 16 vCPUs (AMD EPYC).", "The DFT code, check of an input that wasn't run, unfinished: 32 s on 32 vCPUs (AMD EPYC).", "r²SCAN single point, 2 runs (56 atoms): 15 s (8 k-points) and 37 s (45 k-points) on 16 vCPUs (AMD EPYC).", "r²SCAN single point with band energies, 2 runs (56 atoms, 8 k-points): 45 s (bands at 15 k-points) and 48 s (bands at 28 k-points) on 16 vCPUs (AMD EPYC).", "Together these used 32 vCPU-hours."]}}